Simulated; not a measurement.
{"formula": "Ag2NiMn2S6", "space_group": "C2/m", "property": "band gap and magnetic moments under pressure", "method": {"name": "r²SCAN, from cells of slightly less and more volume with the shape and atoms relaxed, at 0 K", "program": "dft", "known_error": "In our tests of r²SCAN on nine mostly stiff crystals without moments, the gap's dE/d ln V was on average 1.0 eV from the measured one and its dE/dP 7 meV per GPa, though a soft crystal's error per GPa can be many times that, and those tests say nothing of a magnet's slopes."}, "notes": ["The remaining notes are on the crystal's structure and ground state.", "r²SCAN's large moments can open a gap in a chalcogenide or pnictide of Fe, Co or Ni that is really a metal, as FeSe is, though a real gap may also be over twice as wide.", "r²SCAN can choose the wrong magnetic order, or give one to a crystal that really has none."], "caution": "Some of these results are doubtful; see the notes after them.", "structure": {"cell": {"a": 5.944, "b": 10.318, "c": 7.757, "beta": 113.48}, "sites": [["Ag", "4g", 0, 0.183, 0], ["Ni", "2c", 0, 0, 0.5], ["Mn", "4h", 0, 0.3411, 0.5], ["S", "4i", 0.4374, 0, 0.6836], ["S", "8j", 0.0755, 0.1695, 0.3232]], "relaxed_in": "r²SCAN", "starting_structure": "a calculated one from the Alexandria database"}, "values": {"gap_slope_with_pressure_meV_per_GPa": null, "gap_slope_with_log_volume_eV": null, "least_direct_gap_slope_with_log_volume_eV": null, "log_moment_slope_with_log_volume": 0.23, "hydrostatic_bulk_modulus_GPa": 34.7}, "ground_state": {"method": "r²SCAN", "program": "dft", "energy_above_hull_meV_per_atom": 39, "band_gap_eV": 0.69, "magnetic_order": "antiferromagnetic"}, "notes_on_the_results": {"notes": ["With 2% less and more volume (steps of 0.02 in ln V), and the shape and atoms relaxed, in the same magnetic order, the pressure changes by +0.58 and −0.81 GPa, which is a bulk modulus of 34.7 GPa. Each 1% of volume changes a by 0.22%, b by 0.19% and c by −0.32%, and the angles too.", "The r²SCAN gap changes by +18 meV when squeezed and by −30 meV when stretched. Those make no single slope. The squeezed side alone gives a dE/d ln V of −0.88 eV and the stretched side −1.49, and neither counts as a result.", "The least direct gap changes by −13 meV when squeezed and by −15 meV when stretched. Those make no single slope. The squeezed side alone gives a dE/d ln V of 0.65 eV and the stretched side −0.73, and neither counts as a result.", "The integral of the spin density's size, which is 0.81 μB per atom, changes by −0.36% when squeezed and by +0.56% when stretched, so d ln m/d ln V is 0.23."]}, "run_times": {"this_property": ["r²SCAN relaxation in a fixed cell, 9 runs (22 atoms, 96 k-points, spin-polarised): from 35 s (1 step) to 1.7 min (6 steps) on 16 vCPUs (AMD EPYC), summing to 12 min.", "r²SCAN single point with band energies, 3 runs (22 atoms, 96 k-points, spin-polarised): from 39 s (bands at 53 k-points) to 46 s (bands at 38 k-points) on 16 vCPUs (AMD EPYC), summing to 2.2 min.", "Together these used 3.7 vCPU-hours."]}}